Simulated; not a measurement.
{"formula": "Cs2PdI2Cl4", "space_group": "I4/mmm", "property": "Seebeck coefficient against doping and temperature", "of": {"carriers": "electrons"}, "method": {"name": "Boltzmann equation at a constant relaxation time, on HSE06's bands with spin–orbit coupling, as our own script fitted them to its levels and r²SCAN's", "program": "The DFT code and BoltzTraP2 26.3.1", "known_error": "In our tests on 16 doped crystals with gaps under 1 eV in r²SCAN, it missed 66 measured coefficients by 20 μV/K in the median, and nine in ten by under 70."}, "notes": ["BoltzTraP2 interpolated the bands from 244 k-points that symmetry leaves distinct, and misses further points near the edges by about 1 meV.", "Each mass is that of one parabolic band with as many electrons and the same conductivity or Seebeck coefficient.", "While one sign of carrier conducts, the coefficient depends on how the relaxation time changes with energy, and not on its length. The second set of values has scattering in proportion to the density of states, which in doped crystals missed measurements by more, nearly always falling short, and sometimes had the wrong sign.", "Doping only moves the Fermi level in the static crystal's bands, which is crude at 10²¹ per cm³. Phonon drag and polarons are left out, and whether the crystal can be so doped or so heated isn't calculated.", "The remaining notes are on the crystal's structure and ground state.", "With spin–orbit coupling a gap in r²SCAN+rVV10 is usually too narrow, so it needn't be nearer the real one than the gap without."], "caution": "Some of these results are doubtful; see the notes after them.", "structure": {"cell": {"a": 8.082, "c": 8.817}, "sites": [["Cs", "4d", 0, 0.5, 0.25], ["Pd", "2a", 0, 0, 0], ["I", "4e", 0, 0, 0.3391], ["Cl", "8h", 0.2026, 0.2026, 0]], "relaxed_in": "r²SCAN+rVV10", "starting_structure": "a measured one from the Crystallography Open Database"}, "values": {"net_doping_per_cm3": [1e+18, 1e+19, 1e+20, 1e+21], "seebeck_coefficient_microvolt_per_K": {"300 K": [-477, -284, -128, -32], "600 K": [-592, -396, -212, -57], "900 K": [-646, -449, -256, -76]}, "seebeck_coefficient_with_scattering_by_density_of_states_microvolt_per_K": {"300 K": [-403, -213, -63, -42], "600 K": [-511, -316, -143, -74], "900 K": [-586, -390, -208, -93]}, "seebeck_coefficient_by_axis_microvolt_per_K": {"a": {"300 K": [-451, -257, -95, 22], "600 K": [-540, -343, -155, 19], "900 K": [-574, -384, -189, 7]}, "c": {"300 K": [-478, -286, -130, -32], "600 K": [-595, -398, -214, -58], "900 K": [-648, -452, -258, -77]}}, "conductivity_over_relaxation_time_1e18_per_ohm_m_s": {"300 K": [0.11, 1.1, 11, 86], "600 K": [0.1, 1.0, 10, 84], "900 K": [0.097, 0.96, 9.4, 81]}, "conductivity_over_relaxation_time_by_axis_1e18_per_ohm_m_s": {"a": {"300 K": [0.01, 0.098, 0.76, 1.8], "600 K": [0.0068, 0.067, 0.56, 1.6], "900 K": [0.0048, 0.047, 0.42, 1.5]}, "c": {"300 K": [0.32, 3.2, 31, 250], "600 K": [0.3, 3.0, 29, 250], "900 K": [0.28, 2.8, 27, 240]}}, "undoped_seebeck_coefficient_microvolt_per_K": {"900 K": -633}, "undoped_seebeck_coefficient_with_scattering_by_density_of_states_microvolt_per_K": {"900 K": -746}, "undoped_seebeck_coefficient_by_axis_microvolt_per_K": {"a": {"900 K": 240}, "c": {"900 K": -701}}, "undoped_conductivity_over_relaxation_time_1e18_per_ohm_m_s": {"900 K": 0.0061}, "undoped_conductivity_over_relaxation_time_by_axis_1e18_per_ohm_m_s": {"a": {"900 K": 0.00066}, "c": {"900 K": 0.017}}, "undoped_carriers_of_each_sign_per_cm3": {"900 K": 5.5e+16}, "fermi_level_above_the_conduction_band_bottom_eV": {"300 K": [-0.07, -0.01, 0.08, 0.3], "600 K": [-0.21, -0.09, 0.05, 0.3], "900 K": [-0.38, -0.2, -0.01, 0.29]}, "conductivity_mass_in_electron_masses": {"300 K": [0.25, 0.25, 0.26, 0.33], "600 K": [0.27, 0.27, 0.28, 0.34], "900 K": [0.29, 0.29, 0.3, 0.35]}, "seebeck_mass_in_electron_masses": {"300 K": [0.88, 0.9, 1.1, 1.1], "600 K": [1.1, 1.1, 1.1, 0.97], "900 K": [1.1, 1.1, 1.1, 0.87]}, "highest_power_factor_over_relaxation_time_1e10_W_per_m_K2_s": {"300 K": 21, "600 K": 53, "900 K": 78}, "doping_at_that_power_factor_per_cm3": {"300 K": 3e+20, "600 K": 3e+20, "900 K": 3e+20}, "seebeck_coefficient_at_that_power_factor_microvolt_per_K": {"300 K": -84, "600 K": -141, "900 K": -163}, "with_a_coefficient_of_at_least_100_microvolt_per_K": {"highest_power_factor_over_relaxation_time_1e10_W_per_m_K2_s": {"300 K": 20}, "doping_at_that_power_factor_per_cm3": {"300 K": 2e+20}, "seebeck_coefficient_at_that_power_factor_microvolt_per_K": {"300 K": -101}}, "gap_of_these_bands_eV": 1.3}, "ground_state": {"method": "r²SCAN+rVV10", "program": "dft", "energy_above_hull_meV_per_atom": 0, "magnetic_order": "none"}, "notes_on_the_results": {"notes": ["The bands are r²SCAN's, corrected by a fit to HSE06's own levels at 37 k-points. Near the edges the fit misses a point that is left out of it by about 7 meV, on average.", "The bands have a gap of 1.30 eV, against a gap of 0.67 eV in r²SCAN with spin–orbit coupling.", "Within 0.3 eV of their bottom, the conduction bands have minima at the zone-boundary point k = (0, 0, 1) (one valley). Here k is in the reciprocal axes of the conventional cell. Valleys with a barrier of under 15 meV between them count as one.", "The undoped values hang on the gap, and the coefficient above all on the assumption that electrons and holes have the same relaxation time. At 900 K they hold only for a perfect crystal, since a real one's defects can outnumber so few carriers. At 300 and 600 K the gap is too wide for the sums to give them.", "The values without an axis are for grains of all orientations side by side. It can conduct under 5% as well in the plane of a and b as it does at best, so the coefficient there is of little use, and a few carriers of the other sign can set it.", "The highest power factor is sought among the dopings of 10¹⁷ to 10²¹ per cm³ that give the coefficient the carriers' own sign, and leave the Fermi level within 0.5 eV of the gap. At 300 K its coefficient is under 100 μV/K in size, so the carriers' own conduction of heat would leave a poor thermoelectric.", "The remaining notes are on the crystal's structure and ground state.", "In our tests on compounds of Rh, Ir, Pd, Pt or Au with oxygen or a halogen, so narrow a gap in r²SCAN+rVV10 was typically 45 to 65% narrower than HSE06's, which may itself be too wide."]}, "run_times": {"this_property": ["r²SCAN single point, 2 runs (9 atoms): 7 s (32 k-points) and 9 s (5×5×5 k-mesh) on 4 vCPUs (AMD EPYC).", "r²SCAN single point with band energies, 2 runs (9 atoms, 5×5×5 k-mesh): 9 s (bands at 10 k-points) and 15 s (bands at 57 k-points) on 4 vCPUs (AMD EPYC).", "r²SCAN+SOC single point with band energies, 5 runs (9 atoms, 4×4×4 k-mesh): from 10 s (bands at 18 k-points) to 29 s (bands at 110 k-points) on 16 vCPUs, summing to 88 s.", "Gaussian-process model of a hybrid's correction to the bands, 3 runs: 1 s each on 4 vCPUs (Intel Xeon), summing to 3 s.", "HSE06+SOC single point with band energies, 2 runs (9 atoms, 16 k-points, light settings): 93 s (bands at 14 k-points) and 6.2 min (bands at 18 k-points) on 16 vCPUs (Intel Xeon).", "BoltzTraP2, band interpolation and Boltzmann transport (9 atoms, 7 bands, 244 irreducible k-points): 6 s on 4 vCPUs (Intel Xeon).", "BoltzTraP2, band interpolation and search for valleys (9 atoms, 7 bands, 244 irreducible k-points): 5 s on 4 vCPUs (Intel Xeon).", "Together these used 2.5 vCPU-hours."]}}